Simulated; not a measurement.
{"reaction": "[Ca(C₄H₅O₆)(H₂O)₇]⁺ ⇌ [Ca(C₄H₄O₆)(H₂O)₅] + 2 H₂O + H⁺", "what": "Loss of a proton from Ca(II) with 1 × L-tartrate, at a net charge of +1", "ligand": {"name": "L-tartrate", "as_a_neutral_molecule": "C₄H₆O₆", "SMILES_without_its_movable_protons,_and_with_its_donors_numbered": "[O-:2]C(=[O:3])[C@H]([O-:1])[C@@H]([O-:6])C([O-:4])=[O:5]"}, "about": "An equilibrium in water at 25 °C and infinite dilution, of the sort that decides what wet etches, cleans and polishes dissolve and keep in solution. A complex here has one central atom, and is given in its lowest form found, with whatever number of bound waters that has. Ions and ligands are crossed to fill series, so many of these species would really precipitate, polymerise or react further, or form too slowly to be seen, and none of that is considered.", "series": ["Loss of a proton from M(II) with 1 × L-tartrate, at a net charge of +1", "Loss of a proton from Ca(II) with 1 × L, at a net charge of +1", "Loss of a proton from Ca(II) with n × L-tartrate, at a net charge of +3 − 2n", "Loss of a proton from Ca(II) with 1 × L-tartrate, at a net charge of q"], "method": {"solvent": "There are two models of the water, both inside a continuum. The fuller one gives each solute 12 explicit outer waters, beyond any that are bound to its centre. The other has no outer waters. The continuum has no hydrogen bonds, and hydrates small or highly charged ions too weakly, so without outer waters a reaction that neutralises charge is often too favourable by many powers of ten.", "structures": "The learned potential OrbMol-v2, with a cheap continuum and corrections from DFT, searched the number of bound waters, the donors, the protons' places, the shape and the conformation. The lowest forms were then relaxed in B3LYP-D4 by PySCF, in C-PCM water with SMD's radii, with def2-SVP on H to F, def2-TZVP on heavier atoms (less the main groups' f functions), and diffuse functions on N, chalcogens and halogens. They were ranked by their free energy in ωB97M-V, the main method, less 8 kJ/mol for each bound water, which is our estimate of its gain from outer waters. The lowest was given outer waters, as were any close second and any likely form with one or two more bound waters, which may last only among outer ones. The lowest of those was then taken, by that method and the potential's vibrations, or by DFT's own where those were in doubt. It's used in every method. The model with no outer waters uses the form from which that cluster was begun, which needn't be its own lowest. Except under its clusters, a species is described below as it is with no outer waters.", "outer_waters": "The learned potential searched about 250 arrangements of the outer waters on that form, and B3LYP-D4 relaxed the whole of the likeliest cluster in which the solute keeps its protons and ligands. Its vibrations are from one-sided differences of DFT's forces, less the potential's estimate of their anharmonic error. A solute X has the chemical potential of X(H₂O)₁₂, less that of (H₂O)₁₂ at a twelfth of the liquid's concentration. One minimum so stands for the liquid's many arrangements. Bound waters may come off as it relaxes, which leaves more than 12 outer ones, and those further ones are subtracted at water's own chemical potential. The solute's conformation isn't searched again among the waters, so it may keep an inner hydrogen bond that they would really open. A free ligand, or an ion with only water's ligands, usually has the mean of two or three independent searches. Any CCSD(T) value with outer waters is ωB97M-V's, plus what CCSD(T) changes in the reaction without them, in which each proton is for this counted as H₃O⁺ less H₂O. There is none if a species has another form among the waters.", "free_energies": "All methods share the terms for nuclear motion: a rigid rotor with B3LYP-D4's unscaled harmonic vibrations, from differences of its forces, with Grimme's free-rotor entropy for modes under about 100 cm⁻¹. Small imaginary wavenumbers, which waters' nearly free turns often give, count as real. The terms include the spin's multiplicity and the symmetry number, which for a complex and its clusters is that of its donors on the nearest ideal polyhedron, halved if it's chiral and its ligand isn't. A linear complex has the whole molecule's, if that is larger. Other forms, conformers and orbital degeneracy aren't counted. Solutes are at 1 mol/L, and water is the pure liquid.", "energies": "Final energies are single points by PySCF, in the def2-TZVPD basis with density fitting, in SMD's continuum of water at 25 °C, with SMD18's radii for Br and I and at least 2 Å for each metal. Elements past Kr have def2's scalar-relativistic core potentials, and there is no other relativity, no spin–orbit coupling and no counterpoise correction. The second continuum is C-PCM, with 1.2 times the van der Waals radii (1.32 Å for H, and at least 2.4 Å for metals) and no surface tensions. The values in a vacuum are on the same structures. There most ions with two or more negative charges don't bind their last electrons, which only the basis holds in.", "water": "With outer waters, a water molecule's chemical potential is the step from (H₂O)₁₂ to (H₂O)₁₃, by the means of about 16 searches of each. Without them, it's that of one molecule in the continuum, at 55.34 mol/L.", "protons": "With outer waters, the proton's chemical potential is calculated, as the step from (H₂O)₁₂ to H⁺(H₂O)₁₂. Without them it isn't calculated: its hydration free energy is −1112.5 kJ/mol, which Tissandier and colleagues derived from measurements (as given by Kelly, Cramer and Truhlar, J. Phys. Chem. B 111, 408).", "properties": "Charges, spins and Wiberg's bond orders are of ωB97M-V's orbitals in SMD, in intrinsic atomic orbitals that are built on the free atoms' Hartree–Fock orbitals. The frontier levels are that calculation's too, where the lowest empty one is often a diffuse state, and the dipole is about the centre of mass.", "tests": "Of 464 species that were searched again with twice the starts, 13 came out over 14 kJ/mol lower with outer waters, which is 2.5 powers of ten in a constant, and 13 as much higher. The largest fall was 25 kJ/mol. Of 925 searches of outer waters on ions that had several, 1 ended over 25 kJ/mol above their middle one, or the lower of two. Such a stray is left out, but wouldn't be noticed in a complex with a ligand, which nearly always has only one. In 189 reactions with no outer waters, ωB97M-V/def2-QZVPPD was 2.9 kJ/mol from the main method on average (4.2% of their free energies' mean size). In 189 reactions with no outer waters, ωB97M-V by Psi4 was 0.9 kJ/mol from the main method on average (1.3% of their free energies' mean size).", "runs": "The runs below include those on rival forms, whose warnings needn't apply to the forms that are used."}, "results": [{"model": "with 12 outer waters", "equation": "[Ca(C₄H₅O₆)(H₂O)₇]⁺ ⇌ [Ca(C₄H₄O₆)(H₂O)₅] + 2 H₂O + H⁺", "known_error": "Against 183 pKa values of complexes and oxoacids that were measured, or follow from measured constants, ωB97M-V's values with 12 outer waters were 1.6 powers of ten off on average (26% of their mean size), with a mean error of −0.3. The other methods' average misses were: PBE0-D3(BJ) 2.2, r²SCAN-D4 2.6, CCSD(T) 2.1 (on 81). Between like-charged cases that differ only in the ion or the ligand, the 1548 changes were off by 55% of their measured mean size, and 90% of the 1221 of a power of ten or more had the right sign. Within one oxidation state, the 563 changes were off by 80% of their measured mean size, and 85% of the 362 of a power of ten or more had the right sign. The check of ωB97M-V, whose marks were 2 powers of ten, 50% and 85%, was missed. For the 50 with this case's charges, the mean error was −0.1, with a standard deviation of 2.5. For the 6 with this ion, the mean error was −1.4, with a standard deviation of 2.6. For the 9 with this ligand, the mean error was −1.7, with a standard deviation of 3.1.", "scatter": "Independent searches of one solute's outer waters scatter by about 6 kJ/mol, which here is a standard deviation of about 1.4 in the value.", "pKa": {"ωB97M-V": -0.7, "PBE0-D3(BJ)": -3.8, "r²SCAN-D4": -2.4}, "agreement": "The 3 methods agree in sign, and span 3.1. They share the structures and the model of the water, whose errors aren't in that spread."}, {"model": "with no outer waters", "equation": "[Ca(C₄H₅O₆)(H₂O)₇]⁺ ⇌ [Ca(C₄H₄O₆)(H₂O)₅] + 2 H₂O + H⁺", "known_error": "Against 184 pKa values of complexes and oxoacids that were measured, or follow from measured constants, ωB97M-V's values with no outer waters were 3.7 powers of ten off on average (61% of their mean size), with a mean error of −1.6. The other methods' average misses were: PBE0-D3(BJ) 3.7, r²SCAN-D4 3.6, LC-ωPBE-D3(BJ) 3.8, CCSD(T) 4.3 (on 98). Between like-charged cases that differ only in the ion or the ligand, the 1583 changes were off by 91% of their measured mean size, and 87% of the 1256 of a power of ten or more had the right sign. Within one oxidation state, the 564 changes were off by 118% of their measured mean size, and 85% of the 363 of a power of ten or more had the right sign. The check of ωB97M-V, whose marks were 2 powers of ten, 50% and 85%, was missed. For the 50 with this case's charges, the mean error was −2.6, with a standard deviation of 3.1. For the 6 with this ion, the mean error was −0.5, with a standard deviation of 2.7. For the 9 with this ligand, the mean error was −3.4, with a standard deviation of 1.5.", "pKa": {"ωB97M-V": -1.4, "PBE0-D3(BJ)": 1.0, "r²SCAN-D4": 0.8, "LC-ωPBE-D3(BJ)": -0.1}, "agreement": "The 4 methods differ in sign, and span 2.4, or 171% of ωB97M-V's value. They share the structures and the model of the water, whose errors aren't in that spread.", "in_another_continuum": {"ωB97M-V in C-PCM": 0.2}}], "free_energy's_parts_kJ_per_mol": {"ωB97M-V energy in a vacuum": 1195.2, "ωB97M-V SMD solvation": 17.9, "the protons' cited hydration": -1112.5, "B3LYP-D4 nuclear motion, with spin and symmetry": -108.6, "total with no outer waters": -8.0, "ωB97M-V change to the model with outer waters": 3.9, "total with 12 outer waters": -4.1}, "species": [{"species": "[Ca(C₄H₅O₆)(H₂O)₇]⁺", "spin": "singlet", "coordination_number": 8, "shape": "square antiprismatic", "bonds_to_the_centre": [{"donor": "carboxyl O of C₄H₅O₆", "B3LYP-D4_lengths_Å": [2.405], "ωB97M-V_bond_orders": [0.07]}, {"donor": "H₂O", "B3LYP-D4_lengths_Å": [2.463, 2.466, 2.475, 2.485, 2.496, 2.504, 2.525], "ωB97M-V_bond_orders": [0.06, 0.06, 0.06, 0.05, 0.05, 0.05, 0.05]}], "ωB97M-V_charges_e": {"Ca": 1.75, "C₄H₅O₆": -0.78, "H₂O, on average": 0.01}, "the_ligands'_movable_protons_are_on": {"alcohol O": 2, "carboxyl O": 1}, "most_positive_proton": {"on": "O", "ωB97M-V_charge_e": 0.437, "B3LYP-D4_bond_length_Å": 0.977}, "ωB97M-V_levels_eV": {"highest filled": -10.172, "lowest empty": 0.407}, "ωB97M-V_dipole_D": 25.09, "ωB97M-V_SMD_solvation_energy_kJ_per_mol": -421.4, "B3LYP-D4_zero_point_energy_kJ_per_mol": 712.3, "symmetry_number": 1, "searched": {"relaxations by the learned potential": 264, "constitutions ranked by DFT": 32, "forms that DFT began to relax": 9}, "other_forms": [{"form": "[Ca(C₄H₅O₆)(H₂O)₆]⁺", "spin": "singlet", "shape": "capped trigonal prismatic", "donors": {"carboxyl O of C₄H₅O₆": 1, "H₂O": 6}, "the_ligands'_movable_protons_are_on": {"alcohol O": 2, "carboxyl O": 1}, "free_energy_above_it_with_no_outer_waters_kJ_per_mol": {"ωB97M-V": -1.6, "PBE0-D3(BJ)": -8.3, "r²SCAN-D4": -1.6, "LC-ωPBE-D3(BJ)": -8.4}}, {"form": "[Ca(C₄H₅O₆)(H₂O)₄]⁺", "spin": "singlet", "shape": "capped trigonal prismatic", "donors": {"carboxyl O of C₄H₅O₆": 2, "alcohol OH of C₄H₅O₆": 1, "H₂O": 4}, "the_ligands'_movable_protons_are_on": {"carboxyl O": 1, "alcohol O": 1, "alcohol O, bound to the centre": 1}, "free_energy_above_it_with_no_outer_waters_kJ_per_mol": {"ωB97M-V": -12.0, "PBE0-D3(BJ)": -15.6, "r²SCAN-D4": -5.2, "LC-ωPBE-D3(BJ)": -23.5}}], "B3LYP-D4_harmonic_wavenumbers_cm⁻¹": "32i 20 33 39 47 60 72 79 82 89 97 106 116 117 121 123 131 133 140 142 148 152 170 174 184 184 187 194 203 216 224 230 238 242 245 256 262 273 283 289 312 316 334 353 373 382 390 399 413 423 465 478 479 528 539 602 642 663 676 751 771 788 844 903 906 989 1086 1125 1169 1212 1231 1302 1347 1358 1378 1390 1444 1574 1579 1581 1581 1592 1597 1611 1630 1759 3069 3086 3346 3567 3613 3616 3684 3770 3770 3771 3772 3772 3819 3821 3822 3848 3848 3849 3849", "B3LYP-D4_atoms_Å": "Ca 0.000 0.000 0.000; O 0.750 -0.451 -2.240; C 0.166 -0.123 -3.311; O -1.013 -0.405 -3.624; C 1.005 0.731 -4.286; O 2.352 0.781 -3.868; C 0.409 2.147 -4.393; O 0.351 2.724 -3.099; C 1.233 2.961 -5.388; O 1.824 4.023 -4.855; O 1.321 2.652 -6.560; H 0.940 0.274 -5.285; H -0.601 2.063 -4.831; O 2.255 -1.017 0.233; O 1.562 1.879 -0.637; O -1.356 1.788 -1.043; O 0.823 0.905 2.141; O -2.003 0.392 1.436; O -1.806 -1.293 -1.156; O -0.220 -2.091 1.283; H 2.353 0.423 -2.958; H 0.097 3.658 -3.159; H 2.318 4.511 -5.542; H 2.577 -1.310 1.100; H 2.991 -0.515 -0.148; H 1.341 2.231 -1.523; H 1.582 2.654 -0.056; H -0.917 2.150 -1.841; H -2.248 1.543 -1.332; H 1.728 1.244 2.226; H 0.275 1.510 2.664; H -1.986 0.153 2.376; H -2.427 1.264 1.408; H -2.727 -1.085 -0.940; H -1.689 -1.047 -2.108; H 0.321 -2.258 2.069; H -1.102 -2.424 1.508", "forms_compared_with_outer_waters": {"about": "Each is from its own search, and as DFT left it. Their free energies are by ωB97M-V and the learned potential's vibrations, and are unsure by about 10 kJ/mol. ", "forms": [{"form": "[Ca(C₄H₅O₆)(H₂O)₇]⁺", "spin": "singlet", "shape": "square antiprismatic", "donors": {"carboxyl O of C₄H₅O₆": 1, "H₂O": 7}, "the_ligands'_movable_protons_are_on": {"alcohol O": 2, "carboxyl O": 1}, "free_energy_kJ_per_mol": 0}, {"form": "[Ca(C₄H₅O₆)(H₂O)₄]⁺", "spin": "singlet", "shape": "capped trigonal prismatic", "donors": {"carboxyl O of C₄H₅O₆": 2, "alcohol OH of C₄H₅O₆": 1, "H₂O": 4}, "the_ligands'_movable_protons_are_on": {"carboxyl O": 1, "alcohol O": 1, "alcohol O, bound to the centre": 1}, "free_energy_kJ_per_mol": 8}]}, "its_clusters_with_outer_waters": [{"hydrogen_bonds_given_to_the_outer_waters": 12, "hydrogen_bonds_taken_from_them": 6, "ωB97M-V_charge_on_them_e": 0.31, "B3LYP-D4_bonds_to_the_centre_Å": {"carboxyl O of C₄H₅O₆": [2.42], "H₂O": [2.46, 2.469, 2.496, 2.509, 2.546, 2.563, 2.563]}, "ωB97M-V_chemical_potential_less_that_with_no_outer_waters_kJ_per_mol": -1.0}], "the_first_cluster's_B3LYP-D4_atoms_Å": "Ca 0.000 0.000 0.000; O 0.533 -0.252 -2.347; C -0.127 0.112 -3.359; O -1.321 -0.176 -3.607; C 0.658 1.009 -4.343; O 2.031 0.977 -4.000; C 0.110 2.449 -4.312; O 0.139 2.944 -2.993; C 0.916 3.295 -5.297; O 1.688 4.208 -4.721; O 0.853 3.125 -6.499; H 0.519 0.620 -5.364; H -0.921 2.424 -4.704; O 2.156 -1.176 -0.143; O 1.370 2.067 -0.648; O -1.491 1.813 -1.028; O 1.208 0.927 2.040; O -1.876 0.603 1.554; O -1.650 -1.526 -1.086; O -0.188 -2.025 1.400; H 2.051 0.532 -3.124; H -0.246 3.862 -2.953; H 2.175 4.706 -5.405; H 2.508 -1.493 0.719; H 2.855 -0.595 -0.506; H 1.086 2.438 -1.509; H 1.251 2.776 0.020; H -1.011 2.233 -1.774; H -2.347 1.516 -1.419; H 2.190 0.897 1.958; H 1.006 1.889 2.090; H -1.916 0.215 2.460; H -1.997 1.569 1.654; H -2.562 -1.478 -0.751; H -1.688 -1.199 -2.010; H 0.205 -1.939 2.285; H -1.116 -2.310 1.567; O 0.732 3.605 1.577; H -0.246 3.713 1.487; H 1.067 4.408 2.000; O 4.454 2.228 -3.369; H 3.569 1.992 -3.718; H 4.421 3.187 -3.237; O -0.972 5.363 -2.840; H -0.332 6.089 -2.917; H -1.387 5.491 -1.972; O -3.742 0.804 -2.232; H -3.926 0.216 -1.467; H -3.120 0.311 -2.798; O 0.797 -0.942 3.923; H 0.947 -0.133 3.367; H 1.230 -0.774 4.774; O 3.988 0.795 1.822; H 4.142 0.931 0.856; H 4.538 1.448 2.281; O -2.832 -2.618 2.055; H -2.686 -2.023 2.822; H -3.320 -2.065 1.414; O -3.970 -0.586 0.248; H -3.323 -0.036 0.758; H -4.840 -0.428 0.645; O -1.946 -0.749 3.946; H -2.305 -0.381 4.766; H -0.973 -0.855 4.089; O 3.825 0.993 -0.895; H 2.954 1.460 -0.824; H 4.227 1.366 -1.710; O 3.204 -1.820 2.386; H 2.433 -1.684 2.969; H 3.619 -0.932 2.330; O -1.916 3.367 1.111; H -1.836 2.941 0.216; H -2.648 3.999 1.057"}, {"species": "[Ca(C₄H₄O₆)(H₂O)₅]", "spin": "singlet", "coordination_number": 8, "shape": "dodecahedral", "bonds_to_the_centre": [{"donor": "carboxyl O of C₄H₄O₆", "B3LYP-D4_lengths_Å": [2.409], "ωB97M-V_bond_orders": [0.07]}, {"donor": "alcohol OH of C₄H₄O₆", "B3LYP-D4_lengths_Å": [2.483, 2.625], "ωB97M-V_bond_orders": [0.04, 0.04]}, {"donor": "H₂O", "B3LYP-D4_lengths_Å": [2.434, 2.436, 2.447, 2.456, 2.484], "ωB97M-V_bond_orders": [0.06, 0.06, 0.06, 0.06, 0.05]}], "ωB97M-V_charges_e": {"Ca": 1.75, "C₄H₄O₆": -1.83, "H₂O, on average": 0.02}, "the_ligands'_movable_protons_are_on": {"alcohol O, bound to the centre": 2}, "most_positive_proton": {"on": "O", "ωB97M-V_charge_e": 0.426, "B3LYP-D4_bond_length_Å": 0.969}, "ωB97M-V_levels_eV": {"highest filled": -9.709, "lowest empty": 0.469}, "ωB97M-V_dipole_D": 28.54, "ωB97M-V_SMD_solvation_energy_kJ_per_mol": -341.9, "B3LYP-D4_zero_point_energy_kJ_per_mol": 552.2, "symmetry_number": 1, "searched": {"relaxations by the learned potential": 528, "constitutions ranked by DFT": 64, "forms that DFT began to relax": 14}, "other_forms": [{"form": "[Ca(C₄H₄O₆)(H₂O)₅]", "spin": "singlet", "shape": "capped trigonal prismatic", "donors": {"carboxyl O of C₄H₄O₆": 2, "H₂O": 5}, "the_ligands'_movable_protons_are_on": {"alcohol O": 2}, "free_energy_above_it_with_no_outer_waters_kJ_per_mol": {"ωB97M-V": -1.0, "PBE0-D3(BJ)": -3.1, "r²SCAN-D4": -4.3, "LC-ωPBE-D3(BJ)": 1.2}}, {"form": "[Ca(C₄H₄O₆)(H₂O)₆]", "spin": "singlet", "shape": "capped square antiprismatic", "donors": {"alcohol OH of C₄H₄O₆": 2, "carboxyl O of C₄H₄O₆": 1, "H₂O": 6}, "the_ligands'_movable_protons_are_on": {"alcohol O, bound to the centre": 2}, "free_energy_above_it_with_no_outer_waters_kJ_per_mol": {"ωB97M-V": 13.5, "PBE0-D3(BJ)": 17.2, "r²SCAN-D4": 13.0, "LC-ωPBE-D3(BJ)": 19.0}}], "B3LYP-D4_harmonic_wavenumbers_cm⁻¹": "27 49 57 62 73 82 86 92 94 102 114 118 123 128 135 145 154 158 169 178 181 188 199 214 221 223 228 240 248 277 283 289 291 300 369 372 374 389 402 425 456 488 505 535 622 646 724 795 818 853 911 912 979 1067 1102 1183 1219 1273 1321 1353 1369 1409 1441 1573 1578 1580 1581 1594 1624 1636 3058 3119 3410 3671 3768 3768 3772 3773 3773 3822 3843 3846 3850 3852", "B3LYP-D4_atoms_Å": "Ca 0.000 0.000 0.000; O 3.683 3.617 1.171; C 2.543 3.330 0.746; O 1.440 3.748 1.204; C 2.464 2.373 -0.468; O 1.114 2.202 -0.895; C 3.032 0.981 -0.148; O 2.283 0.368 0.904; C 2.881 0.084 -1.396; O 1.819 -0.605 -1.459; O 3.779 0.138 -2.262; H 3.068 2.815 -1.278; H 4.093 1.069 0.122; O -2.327 -0.419 0.760; O -0.703 -2.053 -1.151; O 0.284 -1.645 1.774; O -1.403 1.052 -1.687; O -0.344 1.696 1.730; H -0.444 -2.201 2.090; H -0.291 -2.285 -1.997; H -1.231 2.034 1.921; H -2.493 -0.517 1.710; H -0.984 1.636 -2.338; H -2.095 0.579 -2.173; H 0.231 2.491 1.619; H 2.487 0.787 1.755; H -3.022 0.183 0.450; H 0.817 -1.452 2.561; H 0.612 2.943 -0.509; H -1.640 -2.276 -1.252", "forms_compared_with_outer_waters": {"about": "Each is from its own search, and as DFT left it. Their free energies are by ωB97M-V and the learned potential's vibrations, and are unsure by about 10 kJ/mol. ", "forms": [{"form": "[Ca(C₄H₄O₆)(H₂O)₅]", "spin": "singlet", "shape": "dodecahedral", "donors": {"alcohol OH of C₄H₄O₆": 2, "carboxyl O of C₄H₄O₆": 1, "H₂O": 5}, "the_ligands'_movable_protons_are_on": {"alcohol O, bound to the centre": 2}, "free_energy_kJ_per_mol": 0}, {"form": "[Ca(C₄H₄O₆)(H₂O)₆]", "spin": "singlet", "shape": "square antiprismatic", "donors": {"alcohol OH of C₄H₄O₆": 1, "carboxyl O of C₄H₄O₆": 1, "H₂O": 6}, "the_ligands'_movable_protons_are_on": {"alcohol O, bound to the centre": 1, "alcohol O": 1}, "free_energy_kJ_per_mol": 20}, {"form": "[Ca(C₄H₄O₆)(H₂O)₆]", "spin": "singlet", "shape": "dodecahedral", "donors": {"carboxyl O of C₄H₄O₆": 2, "H₂O": 6}, "the_ligands'_movable_protons_are_on": {"alcohol O": 2}, "free_energy_kJ_per_mol": 22}, {"form": "[Ca(C₄H₄O₆)(H₂O)₅]", "spin": "singlet", "shape": "capped trigonal prismatic", "donors": {"carboxyl O of C₄H₄O₆": 2, "H₂O": 5}, "the_ligands'_movable_protons_are_on": {"alcohol O": 2}, "free_energy_kJ_per_mol": 34}]}, "its_clusters_with_outer_waters": [{"hydrogen_bonds_given_to_the_outer_waters": 10, "hydrogen_bonds_taken_from_them": 8, "ωB97M-V_charge_on_them_e": 0.07, "B3LYP-D4_bonds_to_the_centre_Å": {"alcohol OH of C₄H₄O₆": [2.462, 2.538], "carboxyl O of C₄H₄O₆": [2.468], "H₂O": [2.457, 2.465, 2.477, 2.48, 2.549]}, "ωB97M-V_chemical_potential_less_that_with_no_outer_waters_kJ_per_mol": -22.2}], "the_first_cluster's_B3LYP-D4_atoms_Å": "Ca 0.000 0.000 0.000; O 3.387 4.086 0.074; C 2.262 3.547 -0.135; O 1.176 3.943 0.359; C 2.272 2.310 -1.058; O 0.978 1.864 -1.418; C 2.950 1.117 -0.351; O 2.204 0.753 0.796; C 2.941 -0.076 -1.325; O 1.962 -0.876 -1.215; O 3.858 -0.144 -2.174; H 2.864 2.574 -1.951; H 3.986 1.375 -0.095; O -2.414 -0.331 0.748; O -0.507 -2.380 -0.476; O 0.276 -0.995 2.239; O -1.400 0.272 -2.025; O -0.573 2.066 1.201; H -0.523 -1.483 2.527; H 0.101 -2.805 -1.100; H -1.514 2.341 1.131; H -2.483 -0.853 1.576; H -0.913 0.236 -2.892; H -2.058 -0.453 -2.061; H -0.011 2.803 0.848; H 2.519 1.242 1.607; H -2.872 0.523 0.904; H 0.357 -0.263 2.889; H 0.441 2.619 -1.760; H -1.395 -2.477 -0.877; O 0.316 1.413 3.673; H -0.105 1.763 2.846; H -0.276 1.645 4.403; O 5.766 3.299 -1.031; H 6.329 4.079 -0.924; H 4.895 3.564 -0.645; O 2.957 1.897 3.075; H 3.190 2.854 3.013; H 2.056 1.859 3.465; O 3.744 4.537 2.721; H 3.603 4.512 1.741; H 3.108 5.190 3.050; O 1.282 -2.162 -3.507; H 2.160 -2.233 -3.940; H 1.515 -1.755 -2.633; O -2.806 2.584 -1.829; H -3.483 2.638 -2.521; H -2.338 1.718 -1.967; O -0.494 4.076 -2.050; H -1.386 3.669 -1.951; H -0.227 4.350 -1.154; O -0.005 0.078 -4.327; H 0.475 -0.770 -4.132; H -0.558 -0.113 -5.099; O -3.282 2.294 0.815; H -3.284 2.495 -0.155; H -3.990 2.819 1.216; O -3.097 -1.834 -1.382; H -3.996 -2.159 -1.533; H -3.114 -1.314 -0.541; O -2.235 -2.059 2.915; H -2.502 -2.974 2.736; H -2.556 -1.869 3.811; O 3.972 -1.899 -4.245; H 3.961 -1.291 -3.459; H 4.538 -2.640 -3.982"}], "run_times": ["a search by a learned potential (OrbMol-v2, with a cheap continuum), with single points and forces by B3LYP-D4 in C-PCM water in PySCF, 2 runs (36 to 37 atoms): 1,011 to 1,510 s each on 16 vCPUs (AMD EPYC, Intel Xeon).", "relaxation of the likeliest forms by B3LYP-D4 in C-PCM water, in PySCF, 3 runs (33 to 37 atoms): 1,357 to 1,400 s each on 16 vCPUs (AMD EPYC).", "a search by a learned potential (OrbMol-v2, with a cheap continuum), with single points by B3LYP-D4 in C-PCM water in PySCF (3 atoms): 18 s on 8 vCPUs (AMD EPYC).", "relaxation of the likeliest forms by B3LYP-D4 in C-PCM water, in PySCF (3 atoms): 17 s on 4 vCPUs (AMD EPYC).", "vibrations by B3LYP-D4 in C-PCM water, in PySCF (3 atoms): 5 s on 4 vCPUs (AMD EPYC).", "def2-TZVPD single points in PySCF, in four functionals in SMD water, and in ωB97M-V also in C-PCM and a vacuum (3 atoms): 11 s on 4 vCPUs (AMD EPYC).", "def2-TZVPD single points in PySCF, in four functionals in SMD water, and in ωB97M-V also in C-PCM and a vacuum, 11 runs (27 to 37 atoms): 749 to 1,739 s each on 8 vCPUs (AMD EPYC, Intel Xeon).", "vibrations by B3LYP-D4 in C-PCM water, in PySCF, 3 runs (33 to 37 atoms): 1,466 to 2,493 s each on 32 vCPUs (Intel Xeon).", "vibrations by B3LYP-D4 in C-PCM water, in PySCF, 3 runs (28 to 30 atoms): 1,220 to 1,382 s each on 16 vCPUs (AMD EPYC, Intel Xeon).", "a search of outer waters by a learned potential (OrbMol-v2, with a cheap continuum), 6 runs (64 to 73 atoms): 902 to 2,224 s each on 32 vCPUs (AMD EPYC, Intel Xeon).", "relaxation with outer waters by B3LYP-D4 in C-PCM water, in PySCF, 6 runs (64 to 73 atoms): 914 to 2,098 s each on 32 vCPUs (AMD EPYC, Intel Xeon).", "def2-TZVPD single points in PySCF, in three functionals in SMD water, 3 runs (69 to 73 atoms): 920 to 1,933 s each on 60 vCPUs (AMD EPYC, Intel Xeon).", "def2-TZVPD single points in PySCF, in three functionals in SMD water, 3 runs (64 to 66 atoms): 1,373 to 1,436 s each on 32 vCPUs (AMD EPYC, Intel Xeon).", "vibrations with outer waters by B3LYP-D4 in C-PCM water, in PySCF, 10 runs (66 to 73 atoms): 2,819 to 9,054 s each on 32 vCPUs (AMD EPYC, Intel Xeon).", "a search by a learned potential (OrbMol-v2, with a cheap continuum), with single points by B3LYP-D4 in C-PCM water in PySCF (36 atoms): 1,089 s on 16 vCPUs (AMD EPYC).", "a search for forms with more bound waters by a learned potential (OrbMol-v2, with a cheap continuum), with single points by B3LYP-D4 in C-PCM water in PySCF (33 atoms): 144 s on 8 vCPUs (AMD EPYC)."]}